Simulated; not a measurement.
{"formula": "La3CuGeSe7", "space_group": "P6_3", "property": "point defect", "of": {"defect": "Ge on La's site"}, "method": {"name": "r²SCAN+rVV10 supercell at one k-point, searched from several starting structures in PBEsol, corrected for its size, and set against HSE06's band edges", "program": "VASP 6.6.1, with our DFT code for the band edges and the permittivity, and pydefect 0.10.1 for the correction"}, "notes": ["Charges from +1 to −1 were calculated, in a supercell of 48 atoms whose images lie 10.7 Å apart. There, at one mean-value k-point, away from Γ, VASP relaxed ten defect structures with PBEsol, and then, with r²SCAN+rVV10, the best at each charge that the defect held. A relaxation stops, often at its first step in the second functional, once it is predicted to gain under 4 meV more in the first or 8 meV in the second, and that gain is counted. One that runs out of steps may have up to 50 meV left. The size correction (after Kumagai and Oba) uses a static permittivity of 15.0 to 16.9 by axis.", "The remaining notes are on the crystal's structure and ground state.", "r²SCAN+rVV10 puts Cu's and Ag's filled d levels too high, so such a compound's gap is typically 0.6 to 1.1 eV too narrow, and can close."], "caution": "Some of these results are doubtful; see the notes after them.", "structure": {"cell": {"a": 10.718, "c": 6.154}, "sites": [["La", "6c", 0.1306, 0.3562, 0], ["Cu", "2a", 0, 0, 0.0274], ["Ge", "2b", "1/3", "2/3", 0.4147], ["Se", "2b", "1/3", "2/3", 0.7924], ["Se", "6c", 0.0926, 0.2524, 0.5165], ["Se", "6c", 0.1006, 0.5797, 0.2644]], "relaxed_in": "r²SCAN+rVV10", "starting_structure": "a measured one from the Crystallography Open Database"}, "values": {"host_band_gap_eV": 2.15, "stable_charges": [0, -1], "further_charges_may_be_stable": true, "transition_levels": [{"charges": "0/-1", "above_valence_band_eV": 0.1, "below_conduction_band_eV": 2.04, "kind": "probably a shallow acceptor"}], "formation_energy_with_fermi_level_at_valence_band_top_eV": {"0": 1.7, "-1": 1.8}, "formation_energy_with_fermi_level_in_mid_gap_eV": 0.73, "growth_for_these_energies": {"favours_the_defect": "most", "chemical_potentials_from_elements_at_0_K_eV": {"Ge": -0.07, "La": -5.5}, "in_equilibrium_with": ["solid GeSe from Alexandria", "solid GeSe₂ from the Materials Project", "solid Cu₅Ge₂Se₇ (structure by analogy)"]}, "opposite_growth": {"chemical_potentials_from_elements_at_0_K_eV": {"Ge": -0.73, "La": -5.12}, "in_equilibrium_with": ["solid La₂Se₃ (structure by analogy)", "solid La₁₀Se₁₉ from the Materials Project", "solid LaCuSe₂ from the Materials Project"], "adds_to_formation_energy_eV": 1.06}, "unpaired_electrons": {"0": 1, "-1": 0}}, "ground_state": {"method": "r²SCAN+rVV10", "program": "our DFT code", "energy_above_hull_meV_per_atom": 0, "magnetic_order": "none"}, "notes_on_the_results": {"notes": ["Aligned by the mean electrostatic potential, HSE06's valence-band top lies 0.34 eV below r²SCAN+rVV10's, and its conduction-band bottom 0.27 eV above r²SCAN+rVV10's, whose gap is 1.54 eV with the supercell's settings. Unless it is said below, a deep level stays put while those edges move, so its depth changes by that edge's shift.", "At a charge of 0 the hole has a wide orbital made of the band's own states, so that hole's energy is counted from the valence-band top, and moves with it from r²SCAN to HSE06.", "At a charge of 0, with one unpaired electron and 39% of the atoms' spin on two Se and two Cu, it has 5 Se at 2.63 to 2.97 Å and 1 Cu at 3.20 Å, where La had 8 Se at 2.98 to 3.32 Å and 1 Cu at 3.35 Å (of which 3 Se are now 3.67 to 3.80 Å away), and lies 0.7 Å off the site. At a charge of −1, it has 5 Se at 2.66 to 3.05 Å and 1 Cu at 3.12 Å, where La had 8 Se at 2.98 to 3.32 Å and 1 Cu at 3.35 Å (of which 3 Se are now 3.69 to 3.80 Å away), and lies 0.7 Å off the site.", "Much of the conduction-band bottom lies on La, whose 4f levels r²SCAN+rVV10 misplaces, so the defect's levels are less sure than usual.", "The charge +1 would be stable if its energy weren't taken to move with the valence-band top from r²SCAN to HSE06. In our runs HSE06 gave about two thirds of such defects a positive charge, so any level near that band may be wrong, and +1 may be stable.", "With the Fermi level at the valence-band top, the formation energy is 1.80 eV at a charge of +1. By these runs that charge is never stable, and in a larger cell the defect may not keep it.", "With the Fermi level less than 0.34 eV below the conduction-band bottom its energy is below zero, so it would form until it had pushed the Fermi level back.", "The level (0/−1) is probably shallow, since nearly all of its depth is the correction for the cell's size. Only the nearest neighbours are listed, so longer bonds may be left out."], "on_the_method": {"known_error": "This sort of defect wasn't checked systematically, but donors' levels deeper than 0.1 eV were 0.4 eV from measured ones on average, and anion vacancies' 0.6 eV; formation energies were 0.5 eV off for Schottky and Frenkel pairs, nearly all in halides, and a like calculation of neutral oxygen vacancies was 0.8 eV off."}}, "run_times": {"this_property": ["Our DFT code, r²SCAN single point (24 atoms, 36 k-points): 44 s on 4 vCPUs (AMD EPYC).", "Our DFT code, r²SCAN single point (24 atoms, 96 k-points): 24 s on 16 vCPUs (AMD EPYC).", "Our DFT code, r²SCAN single point with band energies, 2 runs (24 atoms, 36 k-points): 26 s (bands at 18 k-points) and 40 s (bands at 38 k-points) on 16 vCPUs (AMD EPYC).", "Our DFT code, HSE06 single point with band energies (24 atoms, 36 k-points, bands at 4 k-points): 9.7 min on 32 vCPUs (AMD EPYC).", "Our DFT code, r²SCAN single point with band energies (24 atoms, 45 k-points, bands at 4 k-points): 46 s on 4 vCPUs (AMD EPYC).", "Our DFT code, r²SCAN DFPT Γ-point phonons, permittivity and Born charges with their ground state (24 atoms, 45 k-points, further k-points of its own for the field's response): 3.2 min on 16 vCPUs (AMD EPYC).", "pydefect, finite-size charge corrections, 11 runs: 2 to 4 s each on 4 vCPUs (AMD EPYC), summing to 24 s.", "Its runs, timed or not, include those on the perfect crystal, and any on an element, but not those behind its hull of competing phases."]}}